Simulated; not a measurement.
{"formula": "Ba5AcS6", "space_group": "C2/m", "property": "optical response and colour of a metal", "method": {"name": "r²SCAN+rVV10", "program": "dft", "known_error": "In our tests on 21 metals, its reflectance near 633 nm missed the measured one by 4 percentage points in the median, but by 19 to 28 in copper, TiN and AuAl₂, and in an earlier test by 38 in VN."}, "notes": ["The spectrum is that of independent particles, without local fields or spin–orbit coupling. The free electrons' damping isn't calculated, but taken as 0.1 eV. The transitions between bands are smeared by 0.1 eV, and their lifetimes, which would smooth peaks and dips, are left out.", "A reflectance is a flat surface's at normal incidence, and the colour is that of its mirror reflection in daylight. They and ε are means over polarisations. The film is free-standing and has that mean ε, and the sunlight is AM1.5G. The sphere is far smaller than the wavelength, and a value for a range is a mean over photon energy.", "The lowest plasmon is taken as the first energy at which ε₁ rises through zero with an ε₂ under 2, or under 5 if that zero is sharp. The strongest peak of energy loss can lie far higher."], "values": {"unscreened_plasma_energy_of_free_electrons_eV": 2.53, "least_unscreened_plasma_energy_over_polarisations_eV": 2.44, "polarisation_of_plasmon_and_onset": "none, as they are those of the mean ε", "lowest_plasmon_eV": 1.21, "interband_onset_eV": null, "width_of_clear_window_above_plasmon_eV": 2.12, "reflectance_percent": {"450 nm": 14, "550 nm": 11, "633 nm": 8, "650 nm": 8}, "permittivity_at_633_nm": {"ε1": 3.2, "ε2": 0.1}, "interband_ε2": {"0.5 eV": 0.62, "0.75 eV": 0.16, "1 eV": 0.07, "1.25 eV": 0.04, "1.5 eV": 0.02, "2 eV": 0.01, "3 eV": 0.03, "5 eV": 3.2}, "colour_CIELAB": {"L*": 38, "a*": -2, "b*": -9, "C*": 9}, "sunlight_absorbed_by_an_opaque_piece_percent": 75, "daylight_through_a_10_nm_film_percent": 97, "width_of_hyperbolic_range_eV": 0.0, "absorption_of_a_small_sphere_in_water_um2_per_um3": {"400 to 700 nm": 0.31, "700 to 1350 nm": 12}, "mean_interband_ε2_from_800_to_2500_nm": 0.13}, "structure": {"cell": {"a": 7.748, "b": 13.413, "c": 7.74, "beta": 109.48}, "sites": [["Ba", "2a", 0, 0, 0], ["Ba", "4g", 0, 0.3307, 0], ["Ba", "4h", 0, 0.1661, 0.5], ["Ac", "2d", 0, 0.5, 0.5], ["S", "4i", 0.2613, 0, 0.7439], ["S", "8j", 0.2409, 0.3397, 0.7419]], "relaxed_in": "r²SCAN+rVV10", "starting_structure": "a calculated one from the Alexandria database"}, "ground_state": {"method": "r²SCAN+rVV10", "program": "dft", "energy_above_hull_meV_per_atom": 0, "magnetic_order": "none"}, "notes_on_the_results": {"notes": ["The free electrons' plasma energy is 2.53 eV (2.7 at 48° from a, 2.5 at 28° from c and 2.4 along b). With the transitions between bands, the lowest plasmon lies at 1.21 eV, where the mean ε₁ rises through zero and ε₂, with the free electrons' part, is 0.40.", "Up to 8 eV, the mean ε₂ of the transitions between bands has a local peak of 7.4 at 7.3 eV. It is already over 1 at 0.3 eV, the lowest energy that is looked at, so no onset is given. But it falls under 1 higher up. Counting only energies below 5 eV, it stays there longest from 0.44 eV, and that stretch ends at 3.33 eV. It stays under 1 from the plasmon up to 3.33 eV, which is a clear window of 2.12 eV.", "Between 0.5 and 5 eV, a small sphere of it in water absorbs with its most prominent peak at 0.93 eV, where its cross-section for each volume is 110 μm² per μm³ and ε is −3.4 + 0.88i. The sphere's plasmon needs ε₁ near −3.5 and a small ε₂.", "The remaining notes are on the crystal's structure and ground state.", "The ground state's Fermi level lies about 0.6 eV above a gap of about 2.5 eV, with 1 electron between them for every 12 atoms."]}, "run_times": {"this_property": ["r²SCAN+rVV10 single point with independent-particle optics (12 atoms, 192 k-points, 139 empty bands, k·p interpolation between the k-points): 2.2 h on 16 vCPUs (Intel Xeon)."]}}